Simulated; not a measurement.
{"formula": "Ti2CrPt2CuAl2", "space_group": "P-4m2", "property": "plasma frequency and Fermi velocity", "method": {"name": "r²SCAN", "program": "The DFT code and BoltzTraP2 26.3.1", "known_error": "In our tests on 28 metals, its plasma frequencies missed the measured ones by 13% in the median and were mostly too high, most of all in the magnets Fe and FeSn, at 1.7 and 2.6 times the measured."}, "notes": ["BoltzTraP2 interpolated the bands from 612 irreducible k-points. The sums over the Fermi surface are at 300 K, without spin–orbit coupling. The plasma frequency is Drude's, unscreened. All electrons are taken to have one mean free path λ, which isn't calculated. Correlations that make electrons heavier are left out.", "These are the figures of the magnetic order that is given, and can change much with that order.", "The remaining notes are on the crystal's structure and ground state.", "r²SCAN puts the magnetic metals Cr, Fe and Co too low in energy beside many of their compounds, so one that has been made can seem unstable, most of all where that element is among its competing phases."], "caution": "The crystal's structure or ground state is in some doubt; see the notes after the results.", "values": {"plasma_frequency_eV": 2.45, "rms_fermi_velocity_1e5_m_per_s": 3.17, "resistivity_times_mean_free_path_1e-16_ohm_m2": 28.2, "lowest_plasma_frequency_eV": 1.64, "highest_plasma_frequency_eV": 2.77, "resistivity_times_mean_free_path_along_best_axis_1e-16_ohm_m2": 22.9, "resistivity_times_mean_free_path_along_worst_axis_1e-16_ohm_m2": 52.4}, "structure": {"cell": {"a": 4.284, "c": 6.147}, "sites": [["Ti", "2g", 0, 0.5, 0.2437], ["Cr", "1a", 0, 0, 0], ["Pt", "1b", 0.5, 0.5, 0], ["Pt", "1d", 0, 0, 0.5], ["Cu", "1c", 0.5, 0.5, 0.5], ["Al", "2g", 0, 0.5, 0.75]], "relaxed_in": "r²SCAN", "starting_structure": "a calculated one from the Open Quantum Materials Database"}, "ground_state": {"method": "r²SCAN", "program": "dft", "energy_above_hull_meV_per_atom": 52, "magnetic_order": "antiferromagnetic"}, "notes_on_the_results": {"notes": ["The plasma frequency is 2.77 eV in the ab plane and 1.64 along c, with a root mean square of 2.45. On their own k-mesh, these sums have 0.32 states per eV and atom at the Fermi level.", "The resistivity times λ is 22.9 × 10⁻¹⁶ Ω m² in the ab plane and 52.4 along c, with a harmonic mean of 28.2.", "The remaining notes are on the crystal's structure and ground state.", "Only some starts reach its moments, and DFT often gives such a metal moments that the real one lacks, so this one's may not be real."]}, "run_times": {"this_property": ["r²SCAN single point with band energies, 8 runs (16 atoms, 384 k-points, spin-polarised): from 33 s (bands at 45 k-points) to 2.0 min (bands at 320 k-points) on 16 vCPUs (AMD EPYC), summing to 11 min.", "BoltzTraP2, band interpolation and Boltzmann transport, 4 runs (16 atoms, 14 bands): from 4 s (45 irreducible k-points) to 7 s (612 irreducible k-points) on 4 vCPUs (AMD EPYC), summing to 19 s.", "Together these used 2.8 vCPU-hours."]}}